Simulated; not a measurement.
{"formula": "Nb3Rh3Pd2", "space_group": "Pmmm", "property": "electric field gradients and quadrupole couplings", "method": {"name": "r²SCAN", "program": "our DFT code", "known_error": "In our tests on 74 crystals, 83 quadrupole couplings of various elements lay typically 10% from the measured ones, and within 25% four times in five, though small ones can be far off."}, "notes": ["The gradients are for atoms at rest. Vzz is the tensor's principal value of largest size. A coupling is the size of eQVzz/h, for the isotope's tabulated quadrupole moment Q (Stone, IAEA, INDC(NDS)-0833, 2021). A site's number counts its element's sites in the structure's order.", "The gradient at Pd is what is left of large parts that cancel. In our repeats of gradients over 0.3 × 10²¹ V/m² that passed our other checks, our DFT code's and VASP's sizes differed by over a quarter at 3 of 36 sites of Pd and 12 of 55 of Pt."], "caution": "Some of these results are doubtful; see the notes after them.", "structure": {"cell": {"a": 3.94, "b": 3.965, "c": 7.836}, "sites": [["Nb", "1a", 0, 0, 0], ["Nb", "2s", 0.5, 0, 0.2623], ["Rh", "1c", 0, 0, 0.5], ["Rh", "1f", 0.5, 0.5, 0], ["Rh", "1h", 0.5, 0.5, 0.5], ["Pd", "2r", 0, 0.5, 0.2551]], "relaxed_in": "r²SCAN", "starting_structure": "a calculated one from the Alexandria database"}, "values": {"sites": {"Nb1": {"Vzz_1e21_V_per_m2": -1.59, "asymmetry": 0.03, "Vzz_axis": "along a", "isotope": "93Nb", "quadrupole_coupling_size_MHz": 12.3, "highest_NQR_line_MHz": 2.05}, "Nb2": {"Vzz_1e21_V_per_m2": -1.56, "asymmetry": 0.18, "Vzz_axis": "along c", "isotope": "93Nb", "quadrupole_coupling_size_MHz": 12.1, "highest_NQR_line_MHz": 2.01}, "Rh1": {"Vzz_1e21_V_per_m2": 4.75, "asymmetry": 0.65}, "Rh2": {"Vzz_1e21_V_per_m2": 1.85, "asymmetry": 0.25}, "Rh3": {"Vzz_1e21_V_per_m2": 3.92, "asymmetry": 0.94}, "Pd": {"Vzz_1e21_V_per_m2": 3.75, "asymmetry": 0.82, "isotope": "105Pd", "quadrupole_coupling_size_MHz": 59.8, "highest_NQR_line_MHz": 16.3}}}, "ground_state": {"method": "r²SCAN", "program": "our DFT code", "energy_above_hull_meV_per_atom": 64, "magnetic_order": "none"}, "notes_on_the_results": {"notes": ["By Löwdin's projections, Nb1's d orbitals hold 4.28 electrons, and dxy + dx²−y² − (dxz + dyz)/2 − dz² is −0.21, with z along the axis of Vzz; Nb2's d orbitals hold 4.16 electrons, and dxy + dx²−y² − (dxz + dyz)/2 − dz² is −0.10, with z along the axis of Vzz. These counts move charge from anions to cations, so they compare only between sites with like neighbours, and to about 0.03 electron. A positive imbalance makes Vzz more positive, but uneven p orbitals, which aren't counted, often outweigh it.", "At Rh1, Rh2, Rh3 and Pd, a coarser mesh of k-points may change the gradient by up to a quarter, or by 0.04 × 10²¹ V/m² where it is small.", "Where the asymmetry is near 1, Vzz's sign and axis say little."]}, "run_times": {"this_property": ["Our DFT code, r²SCAN single point with electric field gradients, 2 runs (8 atoms): 22 s (1,408 k-points) and 26 s (3,150 k-points) on 16 vCPUs.", "Our DFT code, r²SCAN single point (8 atoms, 700 k-points): 24 s on 4 vCPUs (AMD EPYC).", "Together these used 14 vCPU-minutes."]}}